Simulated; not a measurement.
{"formula": "Sn(SeO3)2", "space_group": "Pa-3", "property": "large polarons", "method": {"name": "r²SCAN, by Fröhlich's model and Feynman's solution of it, from the band masses, the Born charges and the vibrations at Γ", "program": "dft", "known_error": "In our tests on six simple semiconductors and halides, the electrons' coupling lay within 20% of the value that follows from measurements in five (listed by Devreese, arXiv:cond-mat/0004497) and was half of it in CuCl (whose measured phonon we took from memory), and holes, edges of d or f bands and compounds of Pb, Bi or Po weren't tested."}, "notes": ["Spin–orbit coupling is left out. Where an edge is made of the levels of Sn or Se, other than s levels, it can change that carrier's mass severalfold, and the other values change with the mass.", "Masses are in electron masses, at the polar phonons' energy from each band edge, and α is the Fröhlich coupling. The model leaves out short-range forces, which can trap a carrier whatever its α.", "Here k is in the reciprocal vectors of the cell that is given.", "The remaining notes are on the crystal's structure and ground state.", "The gap in r²SCAN is typically 20 to 30% too narrow, by our tests."], "structure": {"cell": {"a": 8.226}, "sites": [["Sn", "4a", 0, 0, 0], ["Se", "8c", 0.3332, 0.3332, 0.3332], ["O", "24d", 0.0332, 0.7446, 0.465]], "relaxed_in": "r²SCAN", "starting_structure": "a calculated one from the Materials Project"}, "values": {"electron_frohlich_coupling": 1.51, "electron_polaron_binding_meV": 101, "electron_polaron_mass_m_e": 0.57, "hole_frohlich_coupling": null, "hole_polaron_binding_meV": null, "hole_polaron_mass_m_e": null, "mean_longitudinal_polar_phonon_meV": 66}, "ground_state": {"method": "r²SCAN", "program": "dft", "energy_above_hull_meV_per_atom": 0, "magnetic_order": "none"}, "notes_on_the_results": {"notes": ["ε∞ is 3.24 and ε₀ is 6.49, and 1/ε∞ − 1/ε₀, as a mean over directions, is 0.154. The longitudinal polar modes that screen most lie between 38 and 104 meV.", "Electrons, at Γ: the conductivity mass is 0.43, and α uses ⟨√m⟩² = 0.43. Summed over the polar modes, α is 1.51, and with a mean phonon of 66 meV the length √(ħ/2mω) is 11.6 Å. The polaron is bound by 101 meV, and its mass is 0.57.", "Holes, at a point near k = (0.33, 0.33, 0.33): their bands are flat in some direction, so they have no mass, and the model doesn't apply."]}, "run_times": {"this_property": ["r²SCAN DFPT Γ-point phonons, permittivity and Born charges with their ground state (36 atoms, 3×3×3 k-mesh, further k-points of its own for the field's response): 83 s on 16 vCPUs (AMD EPYC).", "r²SCAN single point with band energies, 2 runs (36 atoms, 3×3×3 k-mesh): 17 s (bands at 56 k-points) and 39 s (bands at 133 k-points) on 16 vCPUs (AMD EPYC).", "Together these used 37 vCPU-minutes."]}}